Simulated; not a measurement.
{"formula": "ScTiGe", "space_group": "I4/mmm", "property": "optical response and colour of a metal", "method": {"name": "r²SCAN", "program": "dft", "known_error": "In our tests on 21 metals, its reflectance near 633 nm missed the measured one by 4 percentage points in the median, but by 19 to 28 in copper, TiN and AuAl₂, and in an earlier test by 38 in VN."}, "notes": ["The spectrum is that of independent particles, without local fields or spin–orbit coupling. The free electrons' damping isn't calculated, but taken as 0.1 eV. The transitions between bands are smeared by 0.1 eV, and their lifetimes, which would smooth peaks and dips, are left out.", "A reflectance is a flat surface's at normal incidence, and the colour is that of its mirror reflection in daylight. They and ε are means over polarisations. The film is free-standing and has that mean ε, and the sunlight is AM1.5G. The sphere is far smaller than the wavelength, and a value for a range is a mean over photon energy.", "These are the figures of the magnetic order that is given, and can change much with that order. The plasma energy and colour can be far off if the moments are false.", "The lowest plasmon is taken as the first energy at which ε₁ rises through zero with an ε₂ under 2, or under 5 if that zero is sharp. The strongest peak of energy loss can lie far higher. Over 8 eV ε₁ often grazes zero, so the plasmon can be many eV wide, and another zero could have counted. Its energy hasn't been tested against measurement.", "The remaining notes are on the crystal's structure and ground state.", "r²SCAN can give a metal moments that are too large, or that the real one lacks, and can choose the wrong order."], "caution": "The crystal's structure or ground state is in some doubt; see the notes after the results.", "structure": {"cell": {"a": 3.91, "c": 14.681}, "sites": [["Sc", "4e", 0, 0, 0.175], ["Ti", "4c", 0, 0.5, 0], ["Ge", "4e", 0, 0, 0.3689]], "relaxed_in": "r²SCAN", "starting_structure": "a calculated one from the Alexandria database"}, "values": {"unscreened_plasma_energy_of_free_electrons_eV": 2.84, "least_unscreened_plasma_energy_over_polarisations_eV": 2.39, "polarisation_of_plasmon_and_onset": "across c", "lowest_plasmon_eV": 16.17, "interband_onset_eV": null, "reflectance_percent": {"450 nm": 47, "550 nm": 49, "633 nm": 48, "650 nm": 49}, "permittivity_at_633_nm": {"ε1": 5.5, "ε2": 18}, "interband_ε2": {"0.5 eV": 32, "0.75 eV": 25, "1 eV": 20, "1.25 eV": 17, "1.5 eV": 16, "2 eV": 18, "3 eV": 12, "5 eV": 8.9}, "colour_CIELAB": {"L*": 75, "a*": -3, "b*": 1, "C*": 3}, "sunlight_absorbed_by_an_opaque_piece_percent": 51, "daylight_through_a_10_nm_film_percent": 24, "width_of_hyperbolic_range_eV": 0.0, "absorption_of_a_small_sphere_in_water_um2_per_um3": {"400 to 700 nm": 15, "700 to 1350 nm": 5.5}, "mean_interband_ε2_from_800_to_2500_nm": 21}, "ground_state": {"method": "r²SCAN", "program": "dft", "energy_above_hull_meV_per_atom": 17, "magnetic_order": "ferromagnetic"}, "notes_on_the_results": {"notes": ["The free electrons' plasma energy is 2.84 eV (3.0 across c and 2.4 along c). The plasmon is given for light polarised across c, where the crystal conducts best. That polarisation's ε₁ first rises through zero at 0.98 eV, but with an ε₂ of 23 that is too damped to count as a plasmon. The lowest zero that is sharp, or has little loss, is the plasmon at 16.17 eV.", "Up to 8 eV, the mean ε₂ of the transitions between bands has a local peak of 21 at 1.8 eV. For light polarised across c, the ε₂ of the transitions between bands is already over 1 at 0.3 eV, the lowest energy that is looked at, so no onset is given. A clear window, in which it stays under 1 just above the plasmon, is looked for only where the plasmon lies under 5 eV.", "At 633 nm, depending on the polarisation, it reflects 46% across c and 52% along c, a contrast of 6 points.", "The absorption of a small sphere of it in water has no strong, clear peak between 0.5 and 5 eV, but rises to 45 μm² per μm³ by 5 eV. The sphere's plasmon needs ε₁ near −3.5 and a small ε₂.", "From 2.40 eV to 3.75 eV, ε₁ is negative for one polarisation and positive for another, and that is the widest of several such stretches. But to count as hyperbolic it has to be larger in size than ε₂ in both, and no such range is 0.05 eV wide. Within that stretch it comes nearest at 3.08 eV, where ε is 2.3 + 11i across c and −2.5 + 11i along c.", "The remaining notes are on the crystal's structure and ground state.", "The crystal lies 17 meV per atom above another structure of this formula, one built by analogy with a form of LuTiGe, in space group P4/nmm."]}, "run_times": {"this_property": ["r²SCAN single point with independent-particle optics (6 atoms, 784 k-points, 392-point k-mesh for the optics, 94 bands, k·p interpolation between the k-points, spin-polarised): 2.6 min on 4 vCPUs (Intel Xeon)."]}}